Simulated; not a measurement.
{"formula": "MgAuF6", "space_group": "R-3", "property": "electric field gradients and quadrupole couplings", "method": {"name": "r²SCAN", "program": "dft", "known_error": "These runs use the DFT code's usual PAW data, as the ground state did."}, "notes": ["The gradients are for atoms at rest. Vzz is the tensor's principal value of largest size. A coupling is the size of eQVzz/h, for the isotope's tabulated quadrupole moment Q (Stone, IAEA, INDC(NDS)-0833, 2021).", "Spin–orbit coupling is left out, which can move the gradients at and beside Au. In our tests it moved some heavy elements' by next to nothing, and Bi's in Bi₂Se₃ by over half.", "The remaining notes are on the crystal's structure and ground state.", "r²SCAN can choose the wrong magnetic order, or give one to a crystal that really has none."], "caution": "The crystal's structure or ground state is in some doubt; see the notes after the results.", "values": {"sites": {"Mg": {"Vzz_1e21_V_per_m2": -2.13, "asymmetry": 0.11, "isotope": "25Mg", "quadrupole_coupling_size_MHz": 10.3, "highest_NQR_line_MHz": 3.07}, "Au": {"Vzz_1e21_V_per_m2": -29.7, "asymmetry": 0.01, "Vzz_axis": "towards a neighbouring F", "isotope": "197Au", "quadrupole_coupling_size_MHz": 393, "highest_NQR_line_MHz": 197}, "F": {"Vzz_1e21_V_per_m2": 24.6, "asymmetry": 0.11}}}, "structure": {"cell": {"a": 5.019, "c": 13.962}, "sites": [["Mg", "3a", 0, 0, 0], ["Au", "3b", 0, 0, 0.5], ["F", "18f", 0.0001, 0.3526, 0.7492]], "relaxed_in": "r²SCAN", "starting_structure": "a calculated one from the Alexandria database"}, "ground_state": {"method": "r²SCAN", "program": "dft", "energy_above_hull_meV_per_atom": 66, "magnetic_order": "ferromagnetic", "kind_of_order_is_decided_in_this_method": false}, "notes_on_the_results": {"notes": ["By Löwdin's projections in the DFT code, Au's d orbitals hold 8.48 electrons, and dxy + dx²−y² − (dxz + dyz)/2 − dz² is −0.48, with z along the axis of Vzz. These counts move charge from anions to cations, so they compare only between sites with like neighbours, and to about 0.03 electron. A positive imbalance makes Vzz more positive, but uneven p orbitals, which aren't counted, often outweigh it.", "The gradient at Au is less sure than the known error says. Those of linear gold(I) were 11 to 38% too small, and those of square-planar gold(III) up to 1.9 mm/s off, most of all where the measured one is near zero.", "The gradients are those of the magnetic state, whose order, uneven filling of the orbitals or slight distortion can give a site a gradient or an asymmetry that the structure's symmetry forbids. Where it makes a site's atoms differ, the largest is given. Vzz runs from +16.3 to +24.6 at F. An NQR line leaves out the hyperfine field of that order, which would split it.", "The remaining notes are on the crystal's structure and ground state.", "The magnetic order is undecided, since the lowest states are too close to rank with confidence.", "A distortion to a lower symmetry strains the crystal by up to 2.7% and shifts atoms by up to 0.08 Å, which is averaged out in the structure that is given.", "Without a U, the gap in r²SCAN of a compound with moments on an open d shell can be several times too narrow."]}, "run_times": {"this_property": ["r²SCAN single point with electric field gradients (8 atoms, 448 k-points, spin-polarised): 42 s on 4 vCPUs (Intel Xeon).", "r²SCAN single point (8 atoms, 448 k-points, spin-polarised): 27 s on 16 vCPUs (AMD EPYC).", "Together these used 10 vCPU-minutes."]}}